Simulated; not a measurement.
{"formula": "YZrAl4", "space_group": "F-43m", "property": "orbital make-up of the electronic states", "method": {"name": "r²SCAN, with Löwdin's projections of the states", "program": "our DFT code", "known_error": "In our tests on 61 crystals, our DFT code and VASP agreed within 0.05 eV on a centre and 1 point on a share nine times in ten, but another choice of orbitals often changes a share by 10 to 60% of itself, and typically moves a centre by 0.1 eV, or by 0.3 for an early metal's d and 0.7 for a metal's p."}, "notes": ["Our DFT code projects the states on free atoms' orbitals, made orthogonal by Löwdin's method, and our own script averages over energy, so counts and shares are approximate.", "A shell's centre is the mean energy of the middle 80% of its filled states, over all its element's atoms, and its marks are the means around their 10% and 90% points. Its count includes its share of the bonds, so a formally empty shell has one too.", "Energies are from the Fermi level, and states are counted down to −17 eV. A shell may have gaps between its marks, so its centre is a mean and needn't be a level. Weight in a distant band can pull a mark far out, and the centre too.", "Densities of states are of both spins, and are converged to about 5%, except beside narrow peaks and in dips. Those at the Fermi level are averaged over about 0.1 eV, so beside a steep edge they take in its tail.", "The rest of the states lies in shells that aren't named, such as most elements' outer s, or in no orbital, as between the atoms. Most metals' empty p shells aren't projected on, so their neighbours' counts and shares take in part of that weight.", "The d shell of Y is wide enough to take in part of the neighbours' states, so its weight in the filled states and at the Fermi level can be too high."], "structure": {"cell": {"a": 7.674}, "sites": [["Y", "4a", 0, 0, 0], ["Zr", "4c", 0.25, 0.25, 0.25], ["Al", "16e", 0.6247, 0.6247, 0.6247]], "relaxed_in": "r²SCAN", "starting_structure": "a calculated one from the Alexandria database"}, "values": {"filled_shells": {"Y 4d": {"electrons_per_atom": 2.3, "centre_eV": -2.04, "lower_mark_eV": -5.6, "upper_mark_eV": -0.4}, "Zr 4d": {"electrons_per_atom": 3.1, "centre_eV": -1.57, "lower_mark_eV": -4.4, "upper_mark_eV": -0.3}, "Al 3p": {"electrons_per_atom": 2.3, "centre_eV": -3.4, "lower_mark_eV": -7.5, "upper_mark_eV": -0.9}}, "states_at_the_fermi_level_per_eV_per_atom": 0.3, "mean_states_per_eV_per_atom_in_ranges_from_the_fermi_level": {"−1.5 to 0 eV": 0.56, "−0.3 to 0 eV": 0.35, "0 to 0.3 eV": 0.4, "0 to 1.5 eV": 0.48}, "shares_at_the_fermi_level_percent": {"Zr 4d": 51, "Y 4d": 23, "Al 3p": 11, "the rest": 14}, "states_at_the_fermi_level_per_eV_per_atom_of_its_element": {"Y 4d": 0.43, "Zr 4d": 0.94, "Al 3p": 0.052}}, "ground_state": {"method": "r²SCAN", "program": "our DFT code", "energy_above_hull_meV_per_atom": 28, "magnetic_order": "none"}, "notes_on_the_results": {"notes": ["Within 1.5 eV of the Fermi level the density of states, per eV and atom and averaged over about 0.1 eV, is highest (0.84) at −0.50 eV. It stays above half of that from −1.38 to −0.23 eV. Within 1.5 eV of the Fermi level it is lowest (0.16) at +0.45 eV."]}, "run_times": {"this_property": ["Our DFT code, r²SCAN single point with density of states (6 atoms, 8×8×8 k-mesh, 15×15×15 k-mesh for the density of states): 19 s on 4 vCPUs (AMD EPYC)."]}}